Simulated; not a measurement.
{"step": "C2H6* → 2 CH3*", "face": "ScSi(010)", "about": "Part of a network of reactions for the thermal atomic layer deposition of ScSi on itself. The slab was cut from the crystal at rev-vdW-DF2's lattice (a = 3.975, b = 9.870, c = 3.658 Å), and is 7.6 Å thick, with its lowest 50% of atoms held and Sc and Si outermost. In rev-vdW-DF2 it had the lowest surface energy of 26 endings of 9 low-index faces that aren't polar, each in its smallest cell, at chemical potentials midway between those of the film's equilibria with its two neighbouring solids. In rev-vdW-DF2's tests of this slab with Cl, CO and an adatom, a finer k-mesh than the energies' moved an energy of adsorption by up to 0.01 eV (0.6%), a wider cell (where the site was the same) by 0.007 eV (0.3%), and more held layers by 0.02 eV (1.1%), where the percentages are of those energies' mean size. Its low work function can bring the program's warning of density in the vacuum, but 7.5 Å more vacuum moved the energies of HN(CH₃)₂, CH₃ and Br by at most 0.001 eV (0.1% of their binding).", "method": "Plane-wave PAW DFT in our DFT code. rev-vdW-DF2 made the structures and vibrations, from starts that learned potentials proposed, and r²SCAN+rVV10, optB88-vdW and RPBE are single points on those structures. optB88-vdW is close kin to rev-vdW-DF2, so their agreement shows little, and RPBE has no dispersion, so it binds large fragments too weakly. A star marks what is adsorbed. Each fragment is alone in its cell on a clean face, where a film that grows is crowded and rough. Energies are electronic, with no zero-point energy unless they say so. The slab is Sc32Si32, with its lowest 32 atoms held, in a cell of 1.16 nm² by 25 Å, with a dipole correction. Its k-mesh is 2×2 shifted for structures and 3×3 for energies, which are extrapolated from a Gaussian smearing of 0.2 eV. Each energy had a search for lower electronic states. rev-vdW-DF2's also tested for a magnet, and the other methods have spin only where it found one. Wavenumbers are with the slab held still, so by the reduced mass the stretch of a bond to one of its atoms is too low, by up to about half where that atom is much the lighter. Reactants and products are each at their lowest found, and apart, from runs that aren't among those timed here. Free molecules and solids were relaxed in rev-vdW-DF2 too, in cells and meshes of their own, and each method has one cutoff for them and the slab. Atoms count as bonded within 1.22 times the sum of their covalent radii plus 0.1 Å, and hollows of different stacking aren't told apart.", "search": "The learned potential PET-MAD began 18 scans and 40 guesses with the bonds half made, and refined the lowest, which it also tried at 24 other places. Another learned potential climbed from 32 copies of the lowest tops. DFT tried 4 of the lowest paths, and a lower one may exist. Moves between sites and conformers are taken to be faster than the step. One calculator jumped between all these structures, which is the likely cause of any warning on its trajectory's energy.", "known_errors": ["Against 15 barriers of small molecules on Ru, Rh, Ir and NiAl, derived from measurements (three are those of functionals that match molecular beams, one of them RPBE), the mean absolute error was 0.41 eV (46% of the mean size) in rev-vdW-DF2, 0.50 (55%) in r²SCAN+rVV10, 0.35 (39%) in optB88-vdW and 0.16 (18%) in RPBE. On average rev-vdW-DF2 put the 7 from the gas 0.56 eV (77%) too low, the 5 splittings on the surface 0.29 eV (31%) too low and the 3 recombinations 0.28 eV (22%) too high. In rev-vdW-DF2, 29 differences between them of over 0.2 eV (0.87 on average) were 58% off, and 86% had the right sign. So rev-vdW-DF2 missed our pass mark (0.2 eV and 25%, with differences under 50% off and 85% right in sign). RPBE met it. Trends between faces are barely tested. No measured case had a halogen, a precursor or a large ligand, or was on Mo or a silicide.", "A random 162 steps were searched again on PET-MAD alone, about three times as hard and from another seed. In rev-vdW-DF2 its top was over 0.1 eV lower (about 14% of a typical barrier) in 24, and that much higher in 11. Only 10 of the lower ones were converged saddles that lead to the products, and those were at most 0.5 eV lower.", "As a test of the program alone, VASP made r²SCAN+rVV10 single points on the same structures for 1099 steps of smaller fragments without spin. Its barriers differed from our DFT code's by a mean 0.004 eV (0.6% of their mean size), and by at most 0.03."], "outcome": "The top is a saddle that was converged on DFT's forces, with a negative curvature along its mode. DFT relaxations from its two sides gave the structures before and after it. Those could stop at 0.05 eV/Å, so either may be a shelf and no true minimum.", "top_above_the_reactants_eV": {"rev-vdW-DF2": 2.14, "r²SCAN+rVV10": 2.28, "optB88-vdW": 2.12, "RPBE": 2.37, "range": "0.25 eV, 11% of their mean size (0.16 eV without RPBE)"}, "top_above_the_free_molecule_eV": {"rev-vdW-DF2": 1.77, "r²SCAN+rVV10": 1.89, "optB88-vdW": 1.71, "RPBE": 2.44, "range": "0.73 eV, 37% of their mean size (0.18 eV without RPBE)", "signs": "agree"}, "reaction_energy_eV": {"rev-vdW-DF2": -0.08, "r²SCAN+rVV10": -0.15, "optB88-vdW": -0.15, "RPBE": 0.06, "range": "0.21 eV, 191% of their mean size (0.07 eV without RPBE)", "signs": "differ, but only by RPBE's"}, "rates": {"about": "By transition-state theory, at kT/h over the highest in free energy of the top and the two sides, with no tunnelling, diffusion or count of equivalent paths. Where two fragments meet, a constant is per site, and is to be multiplied by both coverages. The adsorbate's atoms vibrate harmonically on a rigid slab, with imaginary modes and those under 50 cm⁻¹ raised to that, which understates the entropy of what is loosely bound.", "°C": [200, 300, 400], "forward": {"rev-vdW-DF2_zero_point_change_to_the_top_eV": -0.18, "rev-vdW-DF2_prefactor_over_the_top_at_300_°C_per_s": "6.0e+11", "log10_rate_constant_per_s": {"rev-vdW-DF2": [-9.2, -5.5, -2.8], "r²SCAN+rVV10": [-10.8, -6.7, -3.9], "optB88-vdW": [-9.0, -5.3, -2.7], "RPBE": [-11.6, -7.5, -4.5], "range": [2.6, 2.2, 1.8], "range_without_RPBE": [1.8, 1.4, 1.2]}}, "backward": {"rev-vdW-DF2_zero_point_change_to_the_top_eV": 0.04, "rev-vdW-DF2_prefactor_over_the_top_at_300_°C_per_s": "1.9e+12", "log10_rate_constant_per_s": {"rev-vdW-DF2": [-11.7, -7.6, -4.7], "r²SCAN+rVV10": [-14.1, -9.5, -6.3], "optB88-vdW": [-12.3, -8.1, -5.1], "RPBE": [-12.8, -8.4, -5.4], "range": [2.4, 1.9, 1.6], "range_without_RPBE": [2.4, 1.9, 1.6]}}, "from_the_gas": {"about": "Of an ideal gas that is trapped at every collision, and then either leaves or takes this step, on 15 sites a nm².", "collisions_per_site_and_s_at_10_Pa": [15000.0, 13000.0, 12000.0], "log10_chance_per_collision": {"rev-vdW-DF2": [-20.2, -17.0, -14.7], "r²SCAN+rVV10": [-21.5, -18.0, -15.6], "optB88-vdW": [-19.6, -16.5, -14.2], "RPBE": [-27.3, -22.9, -19.7], "range": [7.7, 6.4, 5.5], "range_without_RPBE": [1.9, 1.5, 1.4]}}}, "in_rev-vdW-DF2": {"apart": {"C2H6*": "C to 1 Sc", "CH3*": "C to 2 Sc"}, "along_the_path": {"before": {"eV_against_the_top_on_the_structures_mesh": -2.05, "parting_C1–C5_Å": 1.53, "bonded": "no bond to the slab"}, "top": {"eV_against_the_top_on_the_structures_mesh": 0.0, "parting_C1–C5_Å": 2.12, "bonded": "C to 1 Sc; H to 1 Sc (×2); C to 2 Sc"}, "after": {"eV_against_the_top_on_the_structures_mesh": -1.93, "parting_C1–C5_Å": 3.77, "bonded": "C to 2 Sc (×2)"}}, "at_the_top": {"bonds_to_the_slab_Å": {"C1–Sc(s)": [2.32], "H3–Sc(s)": [2.12], "C5–Sc(s)": [2.61, 2.78], "H6–Sc(s)": [2.28]}, "own_bonds_Å": {"C1–H2": 1.09, "C1–H3": 1.14, "C1–H4": 1.1, "C5–H6": 1.11, "C5–H7": 1.09, "C5–H8": 1.11}, "bader_charge_e": -0.6, "bader_charges_e": {"C1": -0.27, "H2": 0.01, "H3": -0.07, "H4": 0.01, "C5": -0.26, "H6": -0.03, "H7": 0.03, "H8": -0.03}, "work_function_eV": {"clean": 2.93, "with_it": 3.0}, "d_band_centre_of_the_bonded_atoms_when_clean_eV": 1.38, "largest_move_of_a_slab_atom_Å": 0.28, "wavenumbers_cm-1": "546i 90 110 126 175 263 323 389 524 546 670 797 1025 1176 1331 1411 1430 1445 2462 2786 2937 3002 3049 3074", "structure_Å": "C1 0.00 0.00 2.55; H2 -0.65 0.56 3.23; H3 0.62 0.78 1.99; H4 0.71 -0.62 3.11; C5 -1.41 -1.55 2.26; H6 -1.01 -2.53 1.90; H7 -1.40 -1.58 3.36; H8 -2.42 -1.23 1.95; Sc(s) -0.12 -0.15 0.24; Sc(s) -2.42 -2.64 0.11"}}, "notes": ["No barrier was sought between the gas and its adsorbed state."], "run_times": ["a search for a fragment's poses with the learned potential PET-MAD (72 atoms): 116 s on 16 vCPUs (AMD EPYC).", "a search for a step's saddles with the learned potential PET-MAD (72 atoms): 811 s on 16 vCPUs (AMD EPYC).", "rev-vdW-DF2 search for a saddle and its ends in our DFT code, with the learned potential PET-MAD choosing the steps, 2 runs (72 atoms): 894 to 1,116 s each on 16 vCPUs (AMD EPYC, Intel Xeon).", "rev-vdW-DF2 relaxation of a slab in our DFT code (64 atoms): 66 s on 16 vCPUs (Intel Xeon).", "rev-vdW-DF2 single point on a slab in our DFT code, with a search for lower electronic states, 3 runs (64 to 72 atoms): 26 to 321 s each on 16 vCPUs (AMD EPYC, Intel Xeon).", "r²SCAN+rVV10 single point on a slab in our DFT code, with a search for lower electronic states, 2 runs (64 to 72 atoms): 99 to 261 s each on 16 vCPUs (AMD EPYC, Intel Xeon).", "optB88-vdW single point on a slab in our DFT code, with a search for lower electronic states, 2 runs (64 to 72 atoms): 34 to 42 s each on 16 vCPUs (AMD EPYC).", "RPBE single point on a slab in our DFT code, with a search for lower electronic states, 2 runs (64 to 72 atoms): 32 to 48 s each on 16 vCPUs (AMD EPYC, Intel Xeon).", "searches for saddles and their ends with a learned potential, and not DFT (72 atoms): 20 s on one shared H100.", "rev-vdW-DF2 force constants of an adsorbate by finite differences in our DFT code, 2 runs (72 atoms): 528 to 605 s each on 16 vCPUs (AMD EPYC, Intel Xeon)."]}